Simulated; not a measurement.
{"film": "amorphous MgAl₂O₄", "guest": "Ru", "charge": "0", "method": "Plane-wave PAW DFT in our DFT code, at Γ, in fixed periodic cells with one added atom of the guest. Many starts were proposed by a learned potential, and r²SCAN found every structure here, with a cutoff of 330 eV, coarse grids and a held total spin. Energies are single points at those structures, with a free spin and the program's search for lower electronic states, in r²SCAN, r²SCAN+rVV10 and PBEsol at 570 eV, and in HSE06 and DD-PBE0 at 510 eV. (The cutoffs are smooth, and the program's warnings quote their upper ends, 10% higher.) Another method may prefer another site, spin or path than r²SCAN's. DD-PBE0 is PBE0 with 1/ε∞ of exact exchange, here 0.36. A full shell with a wide gap was tested for a magnetic state only in r²SCAN. There is no spin–orbit coupling, and no thermal or zero-point term. A cell's highest filled and lowest empty Kohn–Sham levels are given where they lie at the guest, shifted for its images, which can put them outside the gap.", "cells": "The film is modelled by 6 periodic cells, with no surface, which were chosen from 8 for a low energy and a wide gap. First the learned potential PET-MAD-S 1.6 quenched them from the melt at a median rate of about 60 K/ps, with springs to keep hot anions from pairing. r²SCAN, in an earlier build of our DFT code, then aged each by keeping whichever of over 100 local disturbances lowered it, and r²SCAN+rVV10 relaxed it to zero stress. This record uses 2 of them.", "check_against_measurements": "This film and charge haven't been checked. In the method's main check, which it missed, singly charged ions' barriers in SiO₂ and As₂Se₃ were about a quarter too low. Six looser comparisons were from 56% too low to 31% too high, and four disputed or doubtful measurements were missed by factors of 2 to 9.", "known_errors": "Cells' barriers scatter by a median 21% of their mean. A missed chain leaves a barrier too high, and a missed site too low. Searched twice as hard from another seed, 11 barriers under 2.8 eV moved by a mean of 7% (37% at worst). Higher ones are usually too high: 11 moved by a mean of 12% (39% at worst), mostly downwards. The RPA, at r²SCAN's structures, differed from 113 full shells' barriers by a mean of 4%, and VASP's r²SCAN from 14 barriers by 1%. In cells four times as large, 9 barriers at charge +1 moved by a mean of 1.4%, and 3 other saddles weren't found again. Real films have rarer and deeper traps, and other defects, than a few small cells do.", "film_alone": {"atoms_in_a_cell": {"Al": 30, "Mg": 15, "O": 60}, "density_g_per_cm3": 3.11, "r²SCAN_permittivity_at_Γ_as_a_median_of_three_cells": {"static": 8.49, "optical": 2.79}, "gap_at_Γ_eV": {"r²SCAN": 4.29, "r²SCAN+rVV10": 4.22, "PBEsol": 3.54, "HSE06": 5.33, "DD-PBE0": 7.17}}, "definitions": "A cell's barrier is the highest top on the lowest chain of hops found that takes the guest from its lowest site to a site at least 10 Å away, and counts from the lowest site. The search, in r²SCAN, pulled the guest from the low sites in many directions, ran elastic bands between some of them, converged the saddles that mattered, and relaxed to both sides of each. The other methods were run only at the first site and r²SCAN's one or two highest tops, so they can miss their own highest. It's that atom's own barrier, with no field and no other defect. The charge is the whole cell's, and the barrier has no correction for its images. The film's strain energy is that of its atoms as they stand, with the guest taken away, over the untouched film. Its lasting change compares the last site with the first, each emptied and relaxed. Two of the film's atoms count as bonded up to 0.33 Å over their covalent radii's sum, unless both are Si, Ge, B or P and they share two or more N, O or C neighbours. A bond is listed as broken or made only if their distance also changes by over 0.5 Å, and a metal's contacts with metals, Si or Ge aren't listed.", "this_charge's_mean_energy_over_the_stablest_at_mid-gap_eV": {"r²SCAN": 0.28, "HSE06": 0.77}, "mean_barrier_eV": {"r²SCAN": 3.08, "r²SCAN+rVV10": 3.07, "PBEsol": 3.03, "HSE06": 3.09, "DD-PBE0": 3.04}, "methods_spread_percent_of_r²SCAN's": 2, "methods_agree_on_the_cells'_order": false, "rates": {"about": "log₁₀ of the rate a second of such a move, from each method's mean barrier, with an assumed prefactor of 10¹³ a second, no field, and the film and the charge unchanged. An error of 0.2 eV is 1.5 powers of ten at 400 °C.", "100 °C": {"r²SCAN": -28.6, "r²SCAN+rVV10": -28.5, "PBEsol": -27.9, "HSE06": -28.7, "DD-PBE0": -28.1, "r²SCAN's_slowest_and_fastest_cells": [-29.2, -28.0]}, "400 °C": {"r²SCAN": -10.1, "r²SCAN+rVV10": -10.0, "PBEsol": -9.7, "HSE06": -10.1, "DD-PBE0": -9.8, "r²SCAN's_slowest_and_fastest_cells": [-10.4, -9.7]}}, "by_cell": {"cell 1": {"search": "13 paths that a learned potential proposed, 497 pulls and 26 bands met 222 sites and 75 converged saddles, in 20,058 force calls, of which the last 2,372 gained little or nothing.", "barrier_eV": {"r²SCAN": 3.04, "r²SCAN+rVV10": 3.03, "PBEsol": 3.12, "HSE06": 3.11, "DD-PBE0": 3.03}, "r²SCAN": {"lowest_site": {"film's_bonds_changed": {"broken": {"Al–O": 1, "Mg–O": 1}, "made": {"Al–O": 2, "Mg–O": 3}}, "neighbours_Å": "O 2.12, O 2.15, O 2.16, O 2.18, Al 2.39, Al 2.43", "guest's_Bader_charge_e": -0.3, "cell's_moment_μB": 0, "highest_filled_level": {"over_the_film's_valence_edge_eV": 2.18, "share_on_the_guest": 0.75}, "film's_strain_energy_eV": 1.68, "atoms_within_3.6_Å_of_the_guest_xyz": "O -0.22 2.11 0.01; O 1.21 0.59 1.68; O 0.07 -2.08 0.56; O -0.84 -0.48 -1.95; Al 1.20 -0.90 -1.86; Al 0.88 -1.24 1.90; Al 0.25 2.08 1.68; Mg 1.41 2.03 -1.15; Mg -1.71 1.85 -1.20; Al -2.46 -0.91 -1.31; O 1.42 0.74 -2.70; O -3.14 0.58 -0.57; O 2.63 -1.73 -1.26; O 2.56 -1.60 1.64; Al -1.35 -3.11 0.59; Mg 3.24 0.37 1.36; O -2.62 -2.36 -0.34"}, "highest_top": {"distance_from_the_lowest_site_Å": 5.5, "film's_bonds_changed_since_then": {"broken": {"Al–O": 2, "Mg–O": 2}, "made": {"Al–O": 1, "Mg–O": 3}}, "neighbours_Å": "O 1.99, O 2.17, Al 2.31, O 2.45, Al 2.60, O 2.60, Mg 2.62, O 2.62", "guest's_Bader_charge_e": -0.16, "cell's_moment_μB": 2.0, "guest's_Hirshfeld_moment_μB": 1.67, "highest_filled_level": {"over_the_film's_valence_edge_eV": 2.94, "share_on_the_guest": 0.65}, "film's_strain_energy_eV": 2.01, "atoms_within_3.6_Å_of_the_guest_xyz": "O -0.37 1.41 1.36; O -1.36 0.43 -1.64; Al -1.55 -1.33 -1.08; O -0.23 -2.43 -0.20; Al 2.49 -0.59 -0.45; O 2.38 0.81 0.69; Mg -0.85 2.34 -0.83; O 0.86 -0.82 2.34; Al 1.31 1.00 2.10; O 1.58 -1.18 -1.88; Al 0.75 -2.39 1.39; Mg -2.08 0.78 2.13; O 2.38 -2.08 0.47; Al 0.66 -2.73 -1.82; O -3.10 -1.65 -0.40; O -1.01 -2.25 -2.57"}, "hops": [{"top_eV": 2.35, "neighbours_at_the_top_Å": "O 2.14, O 2.15, Al 2.29, O 2.31, Mg 2.45, Al 2.46, O 2.59, O 2.63, O 2.71", "next_site_eV": 1.02, "neighbours_there_Å": "O 2.12, O 2.17, O 2.19, O 2.22, Al 2.35, Mg 2.39, Al 2.53, Mg 2.63", "guest_moves_Å": 1.6, "film's_largest_move_Å": 1.4, "lesser_sites_passed": 2}, {"top_eV": 1.67, "neighbours_at_the_top_Å": "O 2.13, O 2.14, O 2.35, O 2.37, Al 2.45, Mg 2.49, Mg 2.52", "next_site_eV": 0.94, "neighbours_there_Å": "O 2.17, O 2.18, O 2.24, O 2.27, Mg 2.40, Al 2.52, Mg 2.53", "guest_moves_Å": 1.1, "film's_largest_move_Å": 1.0}, {"top_eV": 2.76, "neighbours_at_the_top_Å": "O 2.09, O 2.36, O 2.36, Mg 2.40, Al 2.46, Mg 2.61, O 2.61, O 2.72", "next_site_eV": 1.99, "neighbours_there_Å": "O 2.10, O 2.18, O 2.30, Al 2.43, O 2.45, Mg 2.48, Al 2.57, O 2.62", "guest_moves_Å": 2.8, "film's_largest_move_Å": 1.2, "lesser_sites_passed": 3}, {"top_eV": 3.04, "neighbours_at_the_top_Å": "O 1.99, O 2.17, Al 2.31, O 2.45, Al 2.60, O 2.60, Mg 2.62, O 2.62", "next_site_eV": 0.84, "neighbours_there_Å": "O 2.12, O 2.13, O 2.19, O 2.27, Al 2.41, Al 2.52, Mg 2.62, Mg 3.44", "guest_moves_Å": 2.9, "film's_largest_move_Å": 1.9, "lesser_sites_passed": 3}, {"top_eV": 1.68, "neighbours_at_the_top_Å": "O 2.21, O 2.21, O 2.24, O 2.45, Mg 2.62, Mg 2.69", "next_site_eV": 0.84, "neighbours_there_Å": "O 2.07, O 2.17, O 2.28, O 2.33, Al 2.40, Mg 2.50", "guest_moves_Å": 2.7, "film's_largest_move_Å": 1.5, "lesser_sites_passed": 2}, {"top_eV": 2.44, "neighbours_at_the_top_Å": "O 2.02, O 2.23, O 2.33, Al 2.40, O 2.48, Mg 2.53, Al 2.61, Mg 2.94", "next_site_eV": 1.91, "neighbours_there_Å": "O 2.03, O 2.14, O 2.19, O 2.27, Al 2.34, Mg 2.62, Mg 2.65, Mg 3.44", "guest_moves_Å": 2.8, "film's_largest_move_Å": 1.4, "lesser_sites_passed": 1}], "film's_bonds_changed_at_the_end": {"broken": {"Al–O": 3, "Mg–O": 5}, "made": {"Al–O": 2, "Mg–O": 6}}, "lasting_change_in_the_film_eV": 0.48}}, "cell 2": {"search": "13 paths that a learned potential proposed, 233 pulls and 12 bands met 143 sites and 60 converged saddles, in 10,828 force calls, of which the last 5,007 gained little or nothing.", "barrier_eV": {"r²SCAN": 3.13, "r²SCAN+rVV10": 3.12, "PBEsol": 2.94, "HSE06": 3.06, "DD-PBE0": 3.04}, "r²SCAN": {"lowest_site": {"film's_bonds_changed": {"made": {"Mg–O": 1}}, "neighbours_Å": "O 2.08, O 2.13, O 2.14, O 2.28, Al 2.46, Al 2.53", "guest's_Bader_charge_e": -0.24, "cell's_moment_μB": 0, "highest_filled_level": {"over_the_film's_valence_edge_eV": 2.29, "share_on_the_guest": 0.78}, "lowest_empty_level": {"over_the_film's_valence_edge_eV": 4.08, "share_on_the_guest": 0.39}, "film's_strain_energy_eV": 1.66, "atoms_within_3.6_Å_of_the_guest_xyz": "O -1.00 0.37 -1.79; O 1.13 -1.02 -1.50; O -1.72 0.63 1.11; O 0.92 0.76 1.94; Al 0.83 -2.31 -0.16; Al -0.51 1.83 1.67; Al -0.73 -1.40 -2.20; Mg 2.28 0.61 -1.39; Mg -2.66 0.54 -0.77; Al 0.73 -0.65 2.96; Al -0.18 1.53 -2.83; O -0.44 -2.98 -1.31; O -0.95 -1.34 2.90; O -0.54 3.25 0.76; O -2.57 -2.18 0.65; Al -1.37 -2.69 1.79; O 3.56 0.18 0.17; Mg 2.92 1.14 1.72; Al -2.19 0.09 2.85"}, "highest_top": {"distance_from_the_lowest_site_Å": 7.1, "film's_bonds_changed_since_then": {"broken": {"Mg–O": 3}, "made": {"Al–O": 1, "Mg–O": 2}}, "neighbours_Å": "O 2.04, O 2.13, O 2.17, Al 2.44, Al 2.50, Al 2.57, O 2.65, O 2.66, Al 2.75", "guest's_Bader_charge_e": -0.15, "cell's_moment_μB": 0.0, "guest's_Hirshfeld_moment_μB": 0.01, "highest_filled_level": {"over_the_film's_valence_edge_eV": 3.05, "share_on_the_guest": 0.71}, "film's_strain_energy_eV": 1.49, "atoms_within_3.6_Å_of_the_guest_xyz": "O -0.95 -0.32 -1.77; O 1.75 0.70 -0.99; O 0.97 0.55 1.86; Al -0.91 -1.97 -1.12; Al 2.38 0.29 0.69; Al 0.71 0.38 -2.42; Al -0.24 1.95 1.66; O -1.71 1.01 1.75; O -1.79 -1.90 0.51; Al -1.94 -0.71 1.83; O 0.20 2.89 0.25; Al 0.77 -0.60 3.26; O 3.09 -1.30 0.67; O -2.28 2.11 -1.50; O -0.94 -1.32 3.08; O -0.28 1.70 -3.06; Al -1.96 0.88 -2.78; Mg -0.64 3.09 -1.57; O 0.27 -3.00 -1.87"}, "hops": [{"top_eV": 2.78, "neighbours_at_the_top_Å": "O 2.16, O 2.17, Al 2.28, Al 2.44, O 2.46, O 2.52, Mg 2.60", "next_site_eV": 1.04, "neighbours_there_Å": "O 2.15, O 2.19, O 2.34, O 2.35, Al 2.39, O 2.53, Al 2.66", "guest_moves_Å": 3.5, "film's_largest_move_Å": 0.6, "lesser_sites_passed": 1}, {"top_eV": 2.88, "neighbours_at_the_top_Å": "O 2.06, O 2.07, O 2.30, Al 2.43, Mg 2.51, O 2.60, Mg 2.61", "next_site_eV": 1.73, "neighbours_there_Å": "O 1.98, O 2.07, O 2.07, Al 2.47, Mg 2.73", "guest_moves_Å": 2.4, "film's_largest_move_Å": 0.9}, {"top_eV": 2.42, "neighbours_at_the_top_Å": "O 1.99, O 2.08, O 2.22, Al 2.27, Al 2.45, O 2.71, O 2.71", "next_site_eV": 1.89, "neighbours_there_Å": "O 2.06, O 2.14, O 2.16, O 2.16, Al 2.40, Al 2.44, Al 2.55, O 2.64", "guest_moves_Å": 1.7, "film's_largest_move_Å": 0.7, "lesser_sites_passed": 1}, {"top_eV": 3.13, "neighbours_at_the_top_Å": "O 2.04, O 2.13, O 2.17, Al 2.44, Al 2.50, Al 2.57, O 2.65, O 2.66, Al 2.75", "next_site_eV": 2.2, "neighbours_there_Å": "O 2.16, O 2.20, O 2.21, O 2.28, Al 2.38, Al 2.40, Al 2.53, Al 2.54", "guest_moves_Å": 1.4, "film's_largest_move_Å": 0.8, "lesser_sites_passed": 1}, {"top_eV": 2.33, "neighbours_at_the_top_Å": "O 2.11, O 2.16, O 2.19, Al 2.49, Al 2.52, Al 2.55, O 2.64", "next_site_eV": 1.32, "neighbours_there_Å": "O 2.22, O 2.25, O 2.27, O 2.39, Al 2.55", "guest_moves_Å": 1.5, "film's_largest_move_Å": 0.9}, {"top_eV": 1.38, "neighbours_at_the_top_Å": "O 2.18, O 2.28, O 2.37, Al 3.20, Mg 3.42", "next_site_eV": 1.18, "neighbours_there_Å": "O 2.17, O 2.23, O 2.40, Al 2.49", "guest_moves_Å": 0.8, "film's_largest_move_Å": 1.0, "lesser_sites_passed": 1}], "film's_bonds_changed_at_the_end": {"broken": {"Al–O": 2, "Mg–O": 4}, "made": {"Al–O": 1, "Mg–O": 3}}, "lasting_change_in_the_film_eV": 0.07}}}, "doubts": ["Some of these results are doubtful; see the notes after them."], "notes_on_the_results": {"doubts": ["At the highest top in cell 1, the state in r²SCAN, r²SCAN+rVV10, HSE06 and DD-PBE0 has a moment of about 2 μB, but the structure was found with 0."]}, "run_times": ["further relaxations at one charge, in r²SCAN at the searches' cutoff, in our DFT code, 2 runs (106 atoms): 97 to 124 s each on one H100.", "a stretch of the search for hops, in r²SCAN at the searches' cutoff, in our DFT code, 5 runs (106 atoms): 358 to 939 s each on one H100.", "searches for saddles and their ends with a learned potential, and not DFT, 4 runs (106 atoms): 644 to 792 s each on one shared H100.", "saddles from proposed paths, in r²SCAN at the searches' cutoff, in our DFT code, 2 runs (106 atoms): 280 to 289 s each on one H100.", "bands that could complete a lower chain, in r²SCAN at the searches' cutoff, in our DFT code, 2 runs (106 atoms): 57 to 113 s each on one H100.", "single points in r²SCAN, with the search for lower states, in our DFT code, 8 runs (105 to 106 atoms): 68 to 1,535 s each on 8 vCPUs (AMD EPYC, AMD EPYC 9755, Intel Xeon, Intel Xeon 6975P-C).", "single points in r²SCAN, then r²SCAN+rVV10, then PBEsol, with the search for lower states, in our DFT code, 4 runs (106 atoms): 154 to 430 s each on 8 vCPUs (AMD EPYC 9755).", "single points in HSE06, then DD-PBE0, with the search for lower states, in our DFT code, 4 runs (106 atoms): 31 to 46 s each on one H100.", "relaxations of the film with the guest taken out, in r²SCAN at the searches' cutoff, in our DFT code, 2 runs (105 atoms): 149 to 189 s each on 4 vCPUs (AMD EPYC 9755)."]}